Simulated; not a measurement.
{"formula": "Ca2Rh4IrB4", "space_group": "Fmmm", "property": "Bader charges", "method": {"name": "r²SCAN, with Bader's analysis of the density", "program": "our DFT code", "known_error": "In our tests on over 100 crystals, our DFT code's and VASP's mean charges of an element differed by 0.01 e in the median, and by about 0.3 e at most, in perchlorates, where our DFT code's match a calculation with all the electrons."}, "notes": ["Sites are numbered by element in the order of the structure's list, and are given only where an element's atoms differ by 0.05 e or more.", "A Bader charge is not an oxidation state: in a salt it's usually smaller, and in an alloy it also counts how the atoms share the space.", "Our own script averages the atoms' charges, and gives any maximum of the density on a bond between two like atoms of a non-metal or metalloid to those atoms.", "Electrons between the atoms, as in an electride, count as an atom's unless the density has a maximum there.", "The values leave out spin–orbit coupling."], "values": {"mean_charges_e": {"Ca": 1.43, "Rh": -0.44, "Ir": -0.86, "B": -0.06}, "charges_of_unlike_sites_e": {"Rh1": -0.31, "Rh2": -0.56}, "mean_basin_volumes_Å3": {"Ca": 12.7, "Rh": 17.0, "Ir": 20.9, "B": 8.8}}, "structure": {"cell": {"a": 5.455, "b": 9.808, "c": 11.197}, "sites": [["Ca", "8i", 0, 0, 0.3576], ["Rh", "8e", 0.25, 0.25, 0], ["Rh", "8f", 0.25, 0.25, 0.25], ["Ir", "4a", 0, 0, 0], ["B", "16m", 0, 0.1586, 0.1313]], "relaxed_in": "r²SCAN", "starting_structure": "a calculated one from the Open Quantum Materials Database"}, "ground_state": {"method": "r²SCAN", "program": "our DFT code", "energy_above_hull_meV_per_atom": 6, "magnetic_order": "none"}, "run_times": {"this_property": ["Our DFT code, r²SCAN single point with Bader charges (11 atoms, 9×9×9 k-mesh): 13 s on 16 vCPUs (AMD EPYC)."]}}